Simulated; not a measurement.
{"formula": "Ba2SiO4", "space_group": "P2_1/m", "property": "electronic permittivity and Born charges", "method": {"name": "HSE06 perturbation theory, with the ions held, on the structure from r²SCAN", "program": "dft", "known_error": "In our tests of HSE06 on 19 crystals without moments, the electronic permittivity was typically 2% from the measured one, and at worst 35% too low."}, "notes": ["The indices and the reflectance, at normal incidence, hold well below the gap and above the vibrations, and the polarisability is by Clausius and Mossotti's relation. A single permittivity is a mean over directions, and the single index and the reflectance follow from the mean electronic permittivity. The principal indices are listed lowest first, and the birefringence is their spread.", "Tensors have x along a and y in the plane of a and b, and a Born tensor is that of the atom at its site's listed position, with a row for each direction of the field. An element's sites are numbered in the structure's order.", "The structure's stability wasn't tested in HSE06.", "The remaining notes are on the crystal's structure and ground state.", "The gap in r²SCAN is typically 20 to 30% too narrow, by our tests."], "caution": "The crystal's structure or ground state is in some doubt; see the notes after the results.", "structure": {"cell": {"a": 5.804, "b": 5.738, "c": 7.736, "beta": 105.3}, "sites": [["Ba", "2e", 0.2107, 0.25, 0.0234], ["Ba", "2e", 0.2763, 0.25, 0.5464], ["Si", "2e", 0.7784, 0.25, 0.2194], ["O", "2e", 0.5723, 0.25, 0.3294], ["O", "2e", 0.6633, 0.25, 1.002], ["O", "4f", 0.0479, 0.522, 0.7272]], "relaxed_in": "r²SCAN", "starting_structure": "a calculated one from the Open Quantum Materials Database"}, "values": {"electronic_permittivity": 2.94, "refractive_index": 1.72, "principal_refractive_indices": [1.708, 1.709, 1.731], "birefringence": 0.023, "reflectance_below_the_gap": 0.069, "electronic_polarisability_Å3_per_formula_unit": 11.7, "electronic_permittivity_tensor": [[2.97, 0, -0.04], [0, 2.92, 0], [-0.04, 0, 2.94]], "born_charges_e": [{"site": "Ba1", "mean": 2.6, "tensor": [[2.72, 0, -0.01], [0, 2.52, 0], [0.07, 0, 2.55]]}, {"site": "Ba2", "mean": 2.64, "tensor": [[2.54, 0, -0.14], [0, 2.59, 0], [-0.23, 0, 2.8]]}, {"site": "Si", "mean": 2.58, "tensor": [[2.71, 0, 0.01], [0, 2.52, 0], [0.01, 0, 2.52]]}, {"site": "O1", "mean": -1.95, "tensor": [[-2.42, 0, 0.44], [0, -1.51, 0], [0.41, 0, -1.92]]}, {"site": "O2", "mean": -1.94, "tensor": [[-2.05, 0, -0.16], [0, -1.75, 0], [-0.22, 0, -2.02]]}, {"site": "O3", "mean": -1.97, "tensor": [[-1.75, -0.04, -0.07], [0.09, -2.18, -0.05], [-0.02, -0.06, -1.97]]}]}, "measured": ["Measured on Ba2SiO4 (Pnma): refractive index 1.81 (at 589 nm, least principal value).", "Measured on Ba2SiO4 (Pnma): refractive index 1.83 (at 589 nm, greatest principal value, immersion)."], "ground_state": {"method": "r²SCAN", "program": "dft", "energy_above_hull_meV_per_atom": 74, "magnetic_order": "none"}, "notes_on_the_results": {"notes": ["The remaining notes are on the crystal's structure and ground state.", "The crystal lies 74 meV per atom above another structure of this formula, one from the Materials Project in space group Pnma."]}, "run_times": {"this_property": ["HSE06 single point (14 atoms, 12 k-points): 8 s on 16 vCPUs (Intel Xeon).", "HSE06 DFPT permittivity and Born charges with their ground state (14 atoms, 12 k-points, further k-points of its own for the field's response): 49 s on 16 vCPUs (AMD EPYC).", "Together these used 15 vCPU-minutes."]}}